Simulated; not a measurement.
{"formula": "CsTbS2", "space_group": "P6_3/mmc", "property": "large polarons", "method": {"name": "r²SCAN+rVV10, by Fröhlich's model and Feynman's solution of it, from the band masses, the Born charges and the vibrations at Γ, with the response to a field in r²SCAN", "program": "our DFT code", "known_error": "In our tests on six simple semiconductors and halides, the electrons' coupling lay within 20% of the value that follows from measurements in five (listed by Devreese, arXiv:cond-mat/0004497) and was half of it in CuCl (whose measured phonon we took from memory), and holes, edges of d or f bands and compounds of Pb, Bi or Po weren't tested; none of those tests used our PAW files with 4f in the core."}, "notes": ["With 4f held in the core, the band edges are those of the other electrons, and the real crystal may have a 4f level between them.", "Masses are in electron masses, at the polar phonons' energy from each band edge, and α is the Fröhlich coupling. The model leaves out short-range forces, which can trap a carrier whatever its α.", "The remaining notes are on the crystal's structure and ground state.", "Tb is calculated as trivalent, with its 4f electrons held in the core, so their moment and levels are left out. Its PAW file is pslibrary's, regenerated with an added f projector that was set by agreement with VASP.", "The gap in r²SCAN+rVV10 is usually too narrow, but the 4f levels that are left out, above all Pr's and Tb's, can really lie inside a wide gap, and make the real one narrower still."], "values": {"electron_frohlich_coupling": 1.84, "electron_polaron_binding_meV": 63, "electron_polaron_mass_m_e": 0.72, "hole_frohlich_coupling": null, "hole_polaron_binding_meV": null, "hole_polaron_mass_m_e": null, "mean_longitudinal_polar_phonon_meV": 33}, "structure": {"cell": {"a": 4.072, "c": 16.019}, "sites": [["Cs", "2c", "1/3", "2/3", 0.25], ["Tb", "2a", 0, 0, 0], ["S", "4f", "1/3", "2/3", 0.5921]], "relaxed_in": "r²SCAN+rVV10", "starting_structure": "a calculated one from the Materials Project"}, "ground_state": {"method": "r²SCAN+rVV10", "program": "our DFT code", "energy_above_hull_meV_per_atom": 0, "magnetic_order_without_4f_moments": "none"}, "notes_on_the_results": {"notes": ["ε∞ is 4.69 and ε₀ is 11.5, and 1/ε∞ − 1/ε₀, as a mean over directions, is 0.125. The longitudinal polar modes that screen most lie between 27 and 36 meV.", "Electrons, at M: the conductivity mass is 0.49, and α uses ⟨√m⟩² = 0.52. Summed over the polar modes, α is 1.84, and with a mean phonon of 33 meV the length √(ħ/2mω) is 14.8 Å. The polaron is bound by 62.9 meV, and its mass is 0.72. By direction and band, the masses run from about 0.30 to 1.1 or more, so one mass stands for them only roughly.", "Holes, at Γ: by our interpolation, one of their bands is flat, or curves the other way, in some direction, so no mass is given, and the model isn't applied.", "Each band within 0.12 eV of an edge is calculated out to 0.4 Å⁻¹ from it, and interpolated smoothly between the calculated directions. The conductivity mass is from the carriers' mean squared speed in those bands, by Boltzmann's weights. Their kT is set to two fifths of the phonons' energy, so that a parabolic band's current would be carried at that energy.", "For the coupling and the range of masses, a band is taken as a parabola in each direction, which understates α and the polaron's mass where it flattens further out. Where it doesn't reach the phonons' energy, the parabola is fitted where it comes nearest to that, and is rough. In the coupling, a split-off band counts by its Boltzmann factor at 300 K, or is left out if it's over 0.04 eV away and flat in some direction. A polaron's mass is the conductivity mass times the factor that Feynman's whole solution gives for the ellipsoid that best fits its band."]}, "run_times": {"this_property": ["Our DFT code, r²SCAN+rVV10 finite-difference Γ-point phonons with their ground state (8 atoms, 72 k-points): 1.9 min on 16 vCPUs (Intel Xeon).", "Our DFT code, r²SCAN DFPT permittivity and Born charges with their ground state (8 atoms, 72 k-points, 72-point k-mesh for the field's response in a reduced basis, 200-point k-mesh for the sum of the electric susceptibility): 4.8 min on 4 vCPUs (AMD EPYC 7R43).", "Our DFT code, r²SCAN+rVV10 single point with band energies, 2 runs (8 atoms, 72 k-points): 17 s (bands at 42 k-points) and 18 s (bands at 49 k-points) on 4 vCPUs (Intel Xeon).", "Our DFT code, r²SCAN+rVV10 single point with band energies (8 atoms, 72 k-points, bands at 169 k-points): 11 s on 16 vCPUs (Intel Xeon).", "Together these used 56 vCPU-minutes."]}}